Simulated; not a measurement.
{"formula": "Pd5Au", "space_group": "Cmmm", "property": "magnetic ground state among collinear orders", "method": {"name": "r²SCAN", "program": "dft", "known_error": "On metals with no moment on V to Ni or in an f shell in our tests, it told rightly whether a magnet has a net moment or is an antiferromagnet in 4 of 7, gave moments to 7 of 18 that have no magnetic order, and made weak magnets' moments several times too large. Its competing phases and elements may have used any of our builds. Put on one zero, their energies agreed within 0.13 meV per atom in nine of ten, but about one magnetic run in fifty ended in another state."}, "notes": ["The moments are spins alone, and a site's is that within a sphere whose radius is about 0.4 of its atom's shortest bond.", "A label such as Pd1 counts that element's sites, in the structure's order.", "The values with spin–orbit coupling rest on a further run, with no atom moved and the spins started along c. All the others leave it out."], "caution": "Some of these results are doubtful; see the notes after them.", "structure": {"cell": {"a": 3.95, "b": 11.816, "c": 3.952}, "sites": [["Pd", "2a", 0, 0, 0], ["Pd", "4i", 0, 0.3315, 0], ["Pd", "4j", 0, 0.1678, 0.5], ["Au", "2c", 0.5, 0, 0.5]], "relaxed_in": "r²SCAN", "starting_structure": "a calculated one from the Alexandria database"}, "values": {"magnetic_order": "ferromagnetic", "kind_of_order_is_decided_in_this_method": false, "net_moment_μB_per_formula_unit": 1.27, "magnetisation_T": 0.16, "site_moments_μB": {"Pd1": 0.25, "Pd2": 0.27, "Pd3": 0.26}, "spin_polarisation_at_fermi_level_percent": -42, "with_spin_orbit": {"sizes_of_spin_moments_μB": {"Pd": 0.25}, "net_spin_moment_μB_per_formula_unit": 1.19}, "without_it_on_the_same_k_points": {"sizes_of_spin_moments_μB": {"Pd": 0.3}, "net_spin_moment_μB_per_formula_unit": 1.42}, "list_of_orders": [{"order": "parallel spins", "energy_meV_per_magnetic_atom": 0}, {"order": "no moments", "energy_meV_per_magnetic_atom": 4.3}]}, "ground_state": {"method": "r²SCAN", "program": "dft", "energy_above_hull_meV_per_atom": 5}, "notes_on_the_results": {"notes": ["By their coarse meshes of k-points, the list's energies can be several meV off.", "The polarisation is averaged over about 0.1 eV, and is negative since it favours the minority spin.", "The magnetic order is undecided, since the lowest states are too close to rank with confidence. One of them has no moments, and the values are for another. DFT often gives a metal weak moments that the real one lacks, so this one's may not be real.", "This is the lowest state found from 31 collinear starts. The list's distances and energies, per Pd, are from rougher runs with fewer k-points, on the structure relaxed from parallel spins. With the two compared states relaxed and with the full k-points, the best other state lies 2.3 meV per Pd higher."]}}